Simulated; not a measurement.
{"formula": "Er(OH)3", "space_group": "P6_3/m", "property": "infrared spectrum", "method": {"name": "r²SCAN, from the harmonic vibrations at Γ and the Born charges", "program": "our DFT code", "known_error": "In our tests of r²SCAN on 200 measured infrared and Raman lines of 41 crystals, half of the frequencies were within 1.6% and nine in ten within 7%, soft ones worst, but no intensity was compared with a measurement; none of those tests used our PAW files with 4f in the core."}, "notes": ["By symmetry, the optical modes are 4Ag + 2E1g + 5E2g, seen in Raman spectra alone; 2Au + 4E1u, seen in infrared spectra alone; and 3Bg + 4Bu + 2E2u, seen in neither.", "Only a few kinds of bond are examined in naming a mode's motion, so it may also stretch others.", "The lines are at their harmonic, transverse frequencies. Stability away from Γ wasn't calculated. Intensities are areas, averaged over directions and for a mole of the formula as it's written. A relative one has the largest as 100, and is null where symmetry forbids the line. Brackets give the direction of the field that is absorbed. Only the main shares of the kinetic energy are given.", "Harmonic stretches of bonds to H lie several per cent above the real ones.", "The remaining notes are on the crystal's structure and ground state.", "Er is calculated as trivalent, with its 4f electrons held in the core, so their moment and levels are left out. Its PAW file is pslibrary's, regenerated with an added f projector that was set by agreement with VASP.", "The gap in r²SCAN is usually too narrow, but the 4f levels that are left out, above all Pr's and Tb's, can really lie inside a wide gap, and make the real one narrower still."], "caution": "Some of these results are doubtful; see the notes after them.", "values": {"infrared_active_lines": 6, "strongest_line_cm-1": 154, "its_intensity_km_per_mol": 1318, "total_intensity_km_per_mol": 3016, "highest_polar_longitudinal_frequency_cm-1": 3804, "lines": [{"frequency_cm-1": 115, "symmetry": "Bg", "relative_intensity": null, "raman_active": false, "kinetic_energy": "Er 98%"}, {"frequency_cm-1": 133, "symmetry": "E2g", "relative_intensity": null, "raman_active": true, "kinetic_energy": "Er 95%"}, {"frequency_cm-1": 154, "symmetry": "Au (∥ c)", "relative_intensity": 100, "raman_active": false, "kinetic_energy": "O 53%, H 38%", "motion": "turns OH groups"}, {"frequency_cm-1": 212, "symmetry": "Bu", "relative_intensity": null, "raman_active": false, "kinetic_energy": "O 94%", "motion": "shifts OH groups"}, {"frequency_cm-1": 249, "symmetry": "E1g", "relative_intensity": null, "raman_active": true, "kinetic_energy": "O 90%", "motion": "shifts OH groups"}, {"frequency_cm-1": 272, "symmetry": "E1u (⊥ c)", "relative_intensity": 43, "raman_active": false, "kinetic_energy": "O 74%, Er 21%", "motion": "shifts OH groups"}, {"frequency_cm-1": 297, "symmetry": "E2u", "relative_intensity": null, "raman_active": false, "kinetic_energy": "O 94%", "motion": "shifts OH groups"}, {"frequency_cm-1": 302, "symmetry": "E2g", "relative_intensity": null, "raman_active": true, "kinetic_energy": "O 91%", "motion": "shifts OH groups"}, {"frequency_cm-1": 302, "symmetry": "Au (∥ c)", "relative_intensity": 2, "raman_active": false, "kinetic_energy": "H 61%, O 25%"}, {"frequency_cm-1": 328, "symmetry": "Ag", "relative_intensity": null, "raman_active": true, "kinetic_energy": "O 95%", "motion": "shifts OH groups"}, {"frequency_cm-1": 358, "symmetry": "Bg", "relative_intensity": null, "raman_active": false, "kinetic_energy": "O 96%", "motion": "shifts OH groups"}, {"frequency_cm-1": 370, "symmetry": "E1u (⊥ c)", "relative_intensity": 11, "raman_active": false, "kinetic_energy": "O 87%", "motion": "shifts OH groups"}, {"frequency_cm-1": 412, "symmetry": "E2g", "relative_intensity": null, "raman_active": true, "kinetic_energy": "O 87%", "motion": "shifts OH groups"}, {"frequency_cm-1": 433, "symmetry": "Ag", "relative_intensity": null, "raman_active": true, "kinetic_energy": "O 96%", "motion": "shifts OH groups"}, {"frequency_cm-1": 487, "symmetry": "E1g", "relative_intensity": null, "raman_active": true, "kinetic_energy": "H 90%", "motion": "turns OH groups"}, {"frequency_cm-1": 488, "symmetry": "Bu", "relative_intensity": null, "raman_active": false, "kinetic_energy": "O 91%", "motion": "shifts OH groups"}, {"frequency_cm-1": 649, "symmetry": "E2u", "relative_intensity": null, "raman_active": false, "kinetic_energy": "H 94%", "motion": "turns OH groups"}, {"frequency_cm-1": 716, "symmetry": "Bu", "relative_intensity": null, "raman_active": false, "kinetic_energy": "H 91%", "motion": "turns OH groups"}, {"frequency_cm-1": 732, "symmetry": "E1u (⊥ c)", "relative_intensity": 46, "raman_active": false, "kinetic_energy": "H 89%", "motion": "turns OH groups"}, {"frequency_cm-1": 757, "symmetry": "Ag", "relative_intensity": null, "raman_active": true, "kinetic_energy": "H 96%", "motion": "turns OH groups"}, {"frequency_cm-1": 762, "symmetry": "E2g", "relative_intensity": null, "raman_active": true, "kinetic_energy": "H 86%", "motion": "turns OH groups"}, {"frequency_cm-1": 795, "symmetry": "Bg", "relative_intensity": null, "raman_active": false, "kinetic_energy": "H 98%", "motion": "turns OH groups"}, {"frequency_cm-1": 3787, "symmetry": "Ag", "relative_intensity": null, "raman_active": true, "kinetic_energy": "H 94%", "motion": "stretches O–H"}, {"frequency_cm-1": 3798, "symmetry": "E1u (⊥ c)", "relative_intensity": 27, "raman_active": false, "kinetic_energy": "H 94%", "motion": "stretches O–H"}, {"frequency_cm-1": 3798, "symmetry": "E2g", "relative_intensity": null, "raman_active": true, "kinetic_energy": "H 94%", "motion": "stretches O–H"}, {"frequency_cm-1": 3799, "symmetry": "Bu", "relative_intensity": null, "raman_active": false, "kinetic_energy": "H 94%", "motion": "stretches O–H"}]}, "structure": {"cell": {"a": 6.216, "c": 3.474}, "sites": [["Er", "2c", "1/3", "2/3", 0.25], ["O", "6h", 0.3968, 0.0848, 0.25], ["H", "6h", 0.277, 0.1397, 0.25]], "relaxed_in": "r²SCAN", "starting_structure": "a measured one from the Crystallography Open Database"}, "ground_state": {"method": "r²SCAN", "program": "our DFT code", "energy_above_hull_meV_per_atom": 0, "magnetic_order_without_4f_moments": "none"}, "notes_on_the_results": {"notes": ["The Born charges, as means over directions and each element's atoms, are 3.57 for Er, −1.57 for O and 0.38 for H. A line's dipole needn't follow from the mean Born charges, since their principal values run from −1.83 to −1.10 for O.", "The polar mode at 154 cm⁻¹ is so soft that a small error in the forces would move it far.", "The remaining notes are on the crystal's structure and ground state.", "Learned potentials relaxed some other structures of this formula and put them higher, and DFT didn't calculate them, so one may still be lower."]}, "run_times": {"this_property": ["Our DFT code, r²SCAN DFPT Γ-point phonons, permittivity and Born charges with their ground state (14 atoms, 112 k-points): 75 s on 16 vCPUs (AMD EPYC)."]}}